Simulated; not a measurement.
{"formula": "Ru2OF5", "space_group": "P3_121", "property": "Mössbauer parameters", "of": {"nucleus": "99Ru"}, "method": {"name": "r²SCAN", "program": "dft", "known_error": "In our tests its isomer shifts missed 11 measured ones by 0.06 mm/s on average, of a range of 1.9."}, "notes": ["The parameters are for atoms at rest. Velocities are for the γ ray of 89.4 keV. The coupling is eQVzz, for the excited level's tabulated quadrupole moment Q of +231 mb (Stone, IAEA, INDC(NDS)-0833, 2021).", "The hyperfine field rests on the calculated magnetic order, leaves out its orbital and dipolar parts, which can be as large, and isn't given as a value. In our tests on two oxides, with parallel spins, it was 0.9 and 2.9 times the measured one.", "The isomer shift is against Ru metal, from the density at the nucleus by a straight line that is fitted to the measured shifts of 11 sites. Four of those are complex ions, which we calculated in salts of our own choice. We haven't compared this nucleus's calculated couplings with measured ones.", "The gradients are those of the magnetic state, whose order, uneven filling of the orbitals or slight distortion can give a site a gradient or an asymmetry that the structure's symmetry forbids.", "The gradient at Ru depends on how its open d shell is filled, which spin–orbit coupling, left out here, can change. In our tests on four salts of Fe with nearly degenerate d orbitals, the splittings were mostly 1.6 to 3 times too large.", "A range runs over a site's atoms, which the magnetic state makes differ.", "The remaining notes are on the crystal's structure and ground state.", "r²SCAN can choose the wrong magnetic order, or give one to a crystal that really has none."], "caution": "The crystal's structure or ground state is in some doubt; see the notes after the results.", "values": {"sites": {"Ru": {"isomer_shift_mm_per_s": {"from": -0.63, "to": -0.58}, "quadrupole_coupling_mm_per_s": {"from": -0.88, "to": -0.53}, "Vzz_1e21_V_per_m2": {"from": -11.3, "to": -6.8}, "asymmetry": {"from": 0.4, "to": 0.54}, "contact_hyperfine_field_T": null}}}, "structure": {"cell": {"a": 4.938, "c": 13.73}, "sites": [["Ru", "6c", 0.0181, 0.3255, 0.921], ["O", "3a", 0.9439, 0, "1/3"], ["F", "3b", 0.6938, 0, "5/6"], ["F", "6c", 0.0025, 0.6522, 0.4976], ["F", "6c", 0.3091, 0.6524, 0.3307]], "relaxed_in": "r²SCAN", "starting_structure": "a guess, made by putting other elements into another crystal's structure, and relaxing or resizing it with learned potentials"}, "ground_state": {"method": "r²SCAN", "program": "dft", "energy_above_hull_meV_per_atom": 0, "magnetic_order": "ferrimagnetic"}, "notes_on_the_results": {"notes": ["At Ru the calculation gives a contact hyperfine field of −21.0 to +22.6 T, counted as positive along the crystal's net spin moment.", "By Löwdin's projections, Ru's d orbitals hold 6.21 electrons, and dxy + dx²−y² − (dxz + dyz)/2 − dz² is −0.42, with z along the axis of Vzz. These counts move charge from anions to cations, so they compare only between sites with like neighbours, and to about 0.03 electron. A positive imbalance makes Vzz more positive, but uneven p orbitals, which aren't counted, often outweigh it.", "The remaining notes are on the crystal's structure and ground state.", "In its magnetic order, a distortion shifts atoms by up to 0.02 Å, which is averaged out in the structure that is given.", "Without a U, the gap in r²SCAN of a compound with moments on an open d shell can be several times too narrow.", "The ground state leaves out spin–orbit coupling, which is strong on Ru, and can change or remove the moments, and with them the order and any gap."]}, "run_times": {"this_property": ["r²SCAN single point with electric field gradients (24 atoms, 160 k-points, spin-polarised): 1.9 min on 16 vCPUs (AMD EPYC).", "r²SCAN single point (24 atoms, 160 k-points, spin-polarised): 2.4 min on 16 vCPUs (AMD EPYC).", "Together these used 69 vCPU-minutes."]}}